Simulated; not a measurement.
{"formula": "Ba3Ge4Si2", "space_group": "C2/m", "property": "plasma frequency and Fermi velocity", "method": {"name": "r²SCAN", "program": "The DFT code and BoltzTraP2 26.3.1", "known_error": "In our tests on 28 metals, its plasma frequencies missed the measured ones by 13% in the median and were mostly too high, most of all in the magnets Fe and FeSn, at 1.7 and 2.6 times the measured."}, "notes": ["BoltzTraP2 interpolated the bands from 257 irreducible k-points. The sums over the Fermi surface are at 300 K, without spin–orbit coupling. The plasma frequency is Drude's, unscreened. All electrons are taken to have one mean free path λ, which isn't calculated. Correlations that make electrons heavier are left out."], "values": {"plasma_frequency_eV": 2.53, "rms_fermi_velocity_1e5_m_per_s": 4.3, "resistivity_times_mean_free_path_1e-16_ohm_m2": 34.8, "lowest_plasma_frequency_eV": 1.92, "highest_plasma_frequency_eV": 3.4, "resistivity_times_mean_free_path_along_best_axis_1e-16_ohm_m2": 20.6, "resistivity_times_mean_free_path_along_worst_axis_1e-16_ohm_m2": 55.2}, "structure": {"cell": {"a": 13.228, "b": 4.063, "c": 9.538, "beta": 98.83}, "sites": [["Ba", "2a", 0, 0, 0], ["Ba", "4i", 0.3578, 0, 0.3506], ["Ge", "4i", 0.083, 0, 0.3481], ["Ge", "4i", 0.3003, 0, 0.978], ["Si", "4i", 0.3428, 0, 0.7357]], "relaxed_in": "r²SCAN", "starting_structure": "a calculated one from the Alexandria database"}, "ground_state": {"method": "r²SCAN", "program": "dft", "energy_above_hull_meV_per_atom": 52, "magnetic_order": "none"}, "notes_on_the_results": {"notes": ["The plasma frequency is 3.40 eV along b, 1.98 normal to the bc plane and 1.92 along c, with a root mean square of 2.53. On their own k-mesh, these sums have 0.37 states per eV and atom at the Fermi level.", "The resistivity times λ is 20.6 × 10⁻¹⁶ Ω m² along b, 51.4 at 9° from a and 55.2 at 9° from the normal to the ab plane, with a harmonic mean of 34.8."]}, "run_times": {"this_property": ["r²SCAN single point with band energies, 3 runs (9 atoms, 180 k-points): from 13 s (bands at 91 k-points) to 16 s (bands at 320 k-points) on 16 vCPUs (AMD EPYC), summing to 44 s.", "BoltzTraP2, band interpolation and Boltzmann transport, 2 runs (9 atoms, 5 bands): 3 s (91 irreducible k-points) and 3 s (257 irreducible k-points) on 4 vCPUs (Intel Xeon).", "Together these used 12 vCPU-minutes."]}}